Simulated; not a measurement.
{"formula": "BaSrFe4O8", "space_group": "P-31m", "property": "surface energy and band edges", "of": {"face": "(0 0 0 1)", "termination": "half a plane of BaO2, with 2 Fe at 1.85 Å beneath it as cut"}, "method": {"name": "r²SCAN+U (U = 2.5 eV on Fe) on a slab", "program": "dft", "known_error": "Magnets with a gap are untested, and on ten faces of other crystals ionisation energies were on average 0.8 eV too low in r²SCAN and 0.4 eV off in HSE06, and up to 1.7 and 1.1 too low. No slab in those tests had a U."}, "notes": ["The slab was started in the crystal's magnetic order, and no other was tried at the face.", "The band edges are the crystal's own, and leave out the face's states in the gap.", "The moments are sizes, for each element's outermost atoms, however deep those lie. Each is within a sphere whose radius is about 0.4 of its atom's shortest bond, so a change in that bond at the face changes the value by that alone.", "The cut leaves half of one plane on each side, and a face that ends in a whole plane can have very different values.", "The cut breaks 23.3 Ba–O (2.99 to 3.15 Å) and 7.8 Fe–O (1.85 Å) bonds per nm², for the two new faces together.", "With a U, the d or f electrons at a face may have several states, and no other was sought.", "The slab is bare and stoichiometric. A learned potential (PET-OMat) chose its cut and starting positions, from which r²SCAN+U relaxed it, with its middle held. A reconstruction may have been missed.", "The remaining notes are on the crystal's structure and ground state.", "In our tests on oxides, the gap in r²SCAN with a U missed measured ones by 0.5 eV on average, and was about as often too wide as too narrow.", "r²SCAN+U can choose the wrong magnetic order, or give one to a crystal that really has none."], "caution": "Some of these results are doubtful; see the notes after them.", "structure": {"cell": {"a": 5.457, "c": 8.084}, "sites": [["Ba", "1a", 0, 0, 0], ["Sr", "1b", 0, 0, 0.5], ["Fe", "4h", "1/3", "2/3", 0.2283], ["O", "2c", "1/3", "2/3", 0], ["O", "6k", 0.3389, 0, 0.2902]], "relaxed_in": "r²SCAN+U (U = 2.5 eV on Fe)", "starting_structure": "a measured one from the Crystallography Open Database", "slab": {"atoms": 84, "thickness_A": 24.3, "surface_cell": {"a": 5.46, "b": 9.45, "gamma": 90.0}}}, "values": {"surface_energy_J_per_m2": 1.26, "ionisation_energy_eV": 5.34, "electron_affinity_eV": 1.68, "gap_at_face_eV": 1.22, "filled_surface_states_above_valence_top_eV": 0.69, "empty_surface_states_below_conduction_bottom_eV": 1.75, "tensile_surface_stress_averaged_over_directions_N_per_m": 0.8, "outer_atoms_move_out_from_slab_middle_A": {"Ba": -0.14, "O": {"least": -0.68, "greatest": 0.01}}, "moment_within_spheres_of_topmost_atoms_μB": {"Fe": 3.62}, "their_moment_within_spheres_in_the_crystal_μB": {"Fe": 3.65}}, "ground_state": {"method": "r²SCAN+U", "program": "dft", "energy_above_hull_meV_per_atom": 0, "magnetic_order": "antiferromagnetic"}, "notes_on_the_results": {"notes": ["Relaxing forms new Fe–O bonds of 1.92 Å in place of severed ones.", "It moves O atoms by up to 1.7 Å, so the values are of a face that has rearranged, and may no longer end as it was cut.", "A calculation of the band edges in HSE06 failed.", "Another cut of this face gives 0.93 J/m².", "The remaining notes are on the crystal's structure and ground state.", "Learned potentials relaxed some other structures of this formula and put them higher, and DFT didn't calculate them, so one may still be lower."]}, "run_times": {"this_property": ["The learned potential PET-OMat, first guess at the structure, which DFT may not use (14 atoms): 9 s on 4 vCPUs (AMD EPYC).", "The learned potential PET-OMat, screening and relaxations of candidate slabs, 4 runs: from 90 s (at most 96 atoms, 1 face) to 8.9 min (at most 200 atoms, 2 faces) on 16 vCPUs (AMD EPYC), summing to 18 min.", "r²SCAN+U relaxation in a fixed cell, 8 runs (spin-polarised, cell with vacuum): from 37 s (42 atoms, 6 k-points, 6 steps) to 3.8 min (84 atoms, 10 k-points, 7 steps) on 16 vCPUs (AMD EPYC), summing to 15 min.", "r²SCAN+U single point, 15 runs (spin-polarised): from 22 s (28 atoms, 36 k-points) to 3.0 min (84 atoms, 18 k-points, cell with vacuum) on 16 vCPUs, summing to 16 min.", "r²SCAN+U single point (14 atoms, 72 k-points, spin-polarised): 30 s on 4 vCPUs (AMD EPYC).", "r²SCAN+U single point with band energies, 4 runs (spin-polarised, cell with vacuum): from 3.5 min to 6.0 min (both of those: 84 atoms, 12 k-points, bands at 22 k-points) on 16 vCPUs, summing to 19 min.", "r²SCAN+U single point with band energies, 2 runs (14 atoms, bands at 1 k-point, spin-polarised): 11 s (24 k-points) and 12 s (48 k-points) on 4 vCPUs (AMD EPYC).", "HSE06 single point (14 atoms, 24 k-points, spin-polarised): 17 s on 16 vCPUs (AMD EPYC).", "HSE06 single point (56 atoms, 6 k-points, spin-polarised, cell with vacuum): 85 min on 32 vCPUs (AMD EPYC).", "HSE06 single point (42 atoms, 6 k-points, spin-polarised, cell with vacuum): 35 min on 16 vCPUs (AMD EPYC).", "HSE06 single point, unfinished, 2 runs (56 atoms, 6 k-points, spin-polarised, cell with vacuum): 5.0 h each on 16 vCPUs (AMD EPYC).", "Together these used 233 vCPU-hours.", "These runs were for 4 cuts of its faces together."]}}